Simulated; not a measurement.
{"material": "ZrO2 with Y on 6.25% of the cation sites and F on 3.12% of the anion sites, stress-free", "series": ["Fluorite oxides with 2 Y on cation sites and 2 F on anion sites, in a cell of 32 formula units, stress-free: the host changes", "ZrO2 with 2 X on cation sites and 2 F on anion sites, in a cell of 32 formula units, stress-free: the element X changes", "ZrO2 with n Y on cation sites and n F on anion sites, in a cell of 32 formula units, stress-free: the number n changes", "ZrO2 with 2 Y on cation sites and 2 X on anion sites, in a cell of 32 formula units, stress-free: the element X changes"], "method": "Plane-wave PAW DFT in our DFT code, with static nuclei, in a neutral periodic cell of 32 formula units, Zr30Y2O62F2. Structures were searched with the learned potential PET-MAD, which also proposed the steps, and relaxed on r²SCAN+rVV10's forces at the k-point (¼, ¼, ¼). Values in r²SCAN, PBEsol and LDA are each relaxed again in that functional, on its own lattice, and HSE06's are single points on the r²SCAN+rVV10 structures. Energies, gaps and charges are taken on four k-points that include Γ, after a search for lower electronic states, which also tries spin in the main method, and in the others if the gap is narrow. A gap is between the last filled and the first empty level there, a defect's included. The smooth cutoff is centred at 570 eV, or 510 eV in HSE06. The cell's edges are free and its angles held. The polar phase's long axis is a, its polar and spacer layers alternate along b, and its polar axis is c. Space groups are those of the pure oxides. The starting state was tested for a plateau by relaxing its atoms further, towards 0.001 eV/Å, and then its cell if they moved, and any fall of over 0.5 meV per formula unit was kept. The reversed states and any minimum on a route weren't tested so. The cations are in one fixed quasi-random arrangement. Coordinations are Hoppe's effective ones, with their weighted bond lengths. The dopants' and vacancies' sites aren't searched again in the reversed state, so it can differ in energy. Uniform reversal is a climbing elastic band on which the rows of anions along c are held in step, as is the ions' net shift along a and b. The atoms are otherwise free. A barrier is its top over the starting state. That top wasn't tested for a second unstable direction, so a lower way may lie beside it. The polarisation is half the charge that a reversal moves along c, by Berry phases. Those phases, and the images' and the reversed state's energies, are at (¼, ¼, ¼). The steepest slope is the field along c at which the band's own path would run downhill throughout. Nothing is relaxed in a field, so it only estimates the intrinsic coercive field. Real films switch by nuclei and moving walls, at lower fields. The free path holds no atoms, and its barrier depends on the cell's size. It was searched with PET-MAD, on which its way between the saddles rests. The other methods have only the saddle that is highest in the main one.", "known_errors": ["The checks against measurements give mean differences, for r²SCAN+rVV10 unless another method is named. Our marks were set beforehand. A value's is in brackets, and changes between compositions or stresses have to be within 50% of their size, with 80% going the right way.", "The polarisation by the tetragonal route, against spontaneous ones inferred from Y-doped HfO2 films: 12% off on 3 values (mark 20%). This met our marks.", "That polarisation, against √3 times the remanent one of (111) HfO2 films with Ce, Y or Zr: 2.1 times as large on 5 values (mark 20%); the changes are 46% off; 2 of 2 go the right way. This missed our marks. A remanent value counts only the part of a film that is polar and switches.", "The steepest slope of a uniform reversal's energy against its polarisation, on the route where it's least, against the coercive fields along c of (111) HfO2 films with Ce, Y or Zr: 7.7 times as large on 5 values (mark 50%). This missed our marks. Films switch by nuclei and moving walls.", "Barriers have no measured values. Other dopants weren't checked, nor the effects of vacancies or strain.", "VASP's r²SCAN+rVV10 differs by 4% on 22 barriers (of 74 meV per formula unit on average).", "In undoped crystals, on 24 barriers (of 106 meV per formula unit on average), the differences from the RPA are 5% for r²SCAN+rVV10, 7% for r²SCAN, 5% for PBEsol, 9% for LDA and 12% for HSE06.", "The free path is searched twice, the second time harder, and the lower sound one is kept. ", "Our DFT code warns that the Berry phases' mesh is coarse, but 2×2×4 k-points changed 15 polarisations by 0.3% at most.", "Another quasi-random arrangement of the dopants changed 48 uniform barriers by 11% on average, and 37 meV per formula unit at most."], "starting_state": {"r²SCAN+rVV10": {"a_b_c_A": [5.287, 5.078, 5.108], "volume_per_cation_site_A3": 34.28, "by_element": {"Y": {"coordination": 6.9, "bond_A": 2.255, "bader_charge_e": 2.26}, "Zr": {"coordination": 6.7, "bond_A": 2.147, "bader_charge_e": 2.69}, "O": {"coordination": 3.4, "bond_A": 2.149, "bader_charge_e": -1.35}, "F": {"coordination": 3.0, "bond_A": 2.221, "bader_charge_e": -0.82}}, "mean_anion_shifts_from_fluorite_A": {"tetragonal_along_a": 0.357, "polar_along_c": 0.284, "antipolar_along_c": 0.28}}, "gap_eV": {"r²SCAN+rVV10": 4.43, "HSE06": 5.54}}, "uniform_reversal": {"by the tetragonal structure": {"motion": "The threefold oxygens go back through their fluorite sites, and the same layers end polar.", "barrier_meV_per_formula_unit": {"r²SCAN+rVV10": 43.2, "r²SCAN": 42.1, "PBEsol": 41.9, "LDA": 38.9, "HSE06": 42.0}, "polarisation_uC_per_cm2": {"r²SCAN+rVV10": 49.7, "r²SCAN": 47.8, "PBEsol": 50.4, "LDA": 52.2}, "steepest_slope_as_a_field_there_and_back_MV_per_cm": {"r²SCAN+rVV10": [10.0, 9.1], "r²SCAN": [9.5, 8.6], "PBEsol": [9.9, 9.0], "LDA": [9.6, 9.0]}, "reversed_state's_energy_meV_per_formula_unit": {"r²SCAN+rVV10": 11.0, "r²SCAN": 10.6, "PBEsol": 9.8, "LDA": 10.3}, "r²SCAN+rVV10": {"tetragonal_minimum": "yes", "anions'_mean_travel_against_the_cations_A": 0.56, "effective_charge_of_an_anion_over_that_travel_e": -1.9, "images": {"charge_switched_uC_per_cm2": [0.0, 6.9, 13.4, 20.6, 29.4, 38.0, 49.3, 61.6, 72.7, 79.1, 85.9, 92.5, 99.4], "energy_meV_per_formula_unit": [0.0, 6.1, 19.4, 32.6, 38.6, 35.1, 30.3, 36.6, 43.2, 39.9, 29.4, 17.0, 11.0], "largest_force_left_eV_per_A": 0.05}}, "top": {"r²SCAN+rVV10": {"a_b_c_A": [5.256, 5.106, 5.117], "volume_per_cation_site_A3": 34.33, "by_element": {"Y": {"coordination": 7.0, "bond_A": 2.262, "bader_charge_e": 2.27}, "Zr": {"coordination": 6.4, "bond_A": 2.139, "bader_charge_e": 2.69}, "O": {"coordination": 3.2, "bond_A": 2.143, "bader_charge_e": -1.35}, "F": {"coordination": 2.9, "bond_A": 2.225, "bader_charge_e": -0.82}}, "mean_anion_shifts_from_fluorite_A": {"tetragonal_along_a": 0.3, "polar_along_c": -0.119, "antipolar_along_c": -0.096}}, "gap_eV": {"r²SCAN+rVV10": 4.66, "HSE06": 5.8}}}, "with the layers changing roles": {"motion": "The spacer layers turn polar as the polar ones turn into spacers. Halfway is the Pbcn structure, or the tetragonal one where the antipolar shift vanishes.", "barrier_meV_per_formula_unit": {"r²SCAN+rVV10": 57.0, "r²SCAN": 54.6, "PBEsol": 56.0, "LDA": 55.6, "HSE06": 54.9}, "polarisation_uC_per_cm2": {"r²SCAN+rVV10": 50.6, "r²SCAN": 48.4, "PBEsol": 51.2, "LDA": 53.2}, "steepest_slope_as_a_field_there_and_back_MV_per_cm": {"r²SCAN+rVV10": [10.0, 6.4], "r²SCAN": [9.8, 5.9], "PBEsol": [10.0, 6.4], "LDA": [10.0, 6.2]}, "reversed_state's_energy_meV_per_formula_unit": {"r²SCAN+rVV10": 34.8, "r²SCAN": 34.1, "PBEsol": 35.4, "LDA": 36.8}, "antipolar_shift_near_halfway_A": {"r²SCAN+rVV10": 0.01, "r²SCAN": 0.0, "PBEsol": 0.0, "LDA": 0.0}, "r²SCAN+rVV10": {"anions'_mean_travel_against_the_cations_A": 0.56, "effective_charge_of_an_anion_over_that_travel_e": -1.93, "images": {"charge_switched_uC_per_cm2": [0.0, 5.1, 10.7, 16.4, 22.5, 29.2, 37.8, 51.1, 63.0, 71.0, 76.9, 83.8, 89.3, 95.4, 101.2], "energy_meV_per_formula_unit": [0.0, 3.7, 13.5, 25.6, 35.4, 39.8, 36.9, 32.6, 44.6, 54.5, 57.1, 53.5, 46.2, 38.4, 34.8], "largest_force_left_eV_per_A": 0.07}}, "top": {"r²SCAN+rVV10": {"a_b_c_A": [5.269, 5.11, 5.118], "volume_per_cation_site_A3": 34.46, "by_element": {"Y": {"coordination": 6.9, "bond_A": 2.264, "bader_charge_e": 2.27}, "Zr": {"coordination": 6.3, "bond_A": 2.136, "bader_charge_e": 2.69}, "O": {"coordination": 3.2, "bond_A": 2.14, "bader_charge_e": -1.35}, "F": {"coordination": 3.7, "bond_A": 2.296, "bader_charge_e": -0.83}}, "mean_anion_shifts_from_fluorite_A": {"tetragonal_along_a": 0.312, "polar_along_c": -0.138, "antipolar_along_c": 0.12}}, "gap_eV": {"r²SCAN+rVV10": 4.58, "HSE06": 5.7}}}, "across the cation planes": {"motion": "The threefold oxygens go on through a plane of cations, by the Pbcm structure. That moves charge the opposite way to the other two routes.", "barrier_meV_per_formula_unit": {"r²SCAN+rVV10": 126.0, "r²SCAN": 137.9, "PBEsol": 131.6, "LDA": 129.8, "HSE06": 158.0}, "polarisation_uC_per_cm2": {"r²SCAN+rVV10": 64.6, "r²SCAN": 65.9, "PBEsol": 64.5, "LDA": 64.4}, "steepest_slope_as_a_field_there_and_back_MV_per_cm": {"r²SCAN+rVV10": [13.5, 13.5], "r²SCAN": [14.3, 14.4], "PBEsol": [14.3, 14.3], "LDA": [14.4, 14.4]}, "reversed_state's_energy_meV_per_formula_unit": {"r²SCAN+rVV10": 0.0, "r²SCAN": 0.0, "PBEsol": 0.0, "LDA": 0.0}, "r²SCAN+rVV10": {"anions'_mean_travel_against_the_cations_A": 0.71, "effective_charge_of_an_anion_over_that_travel_e": -1.95, "images": {"charge_switched_uC_per_cm2": [0.0, 8.3, 18.8, 32.7, 48.3, 64.5, 80.8, 96.5, 110.3, 120.9, 129.1], "energy_meV_per_formula_unit": [0.0, 7.8, 32.5, 72.4, 110.4, 125.9, 110.3, 72.3, 32.4, 7.7, 0.0], "largest_force_left_eV_per_A": 0.03}}, "top": {"r²SCAN+rVV10": {"a_b_c_A": [5.315, 5.022, 5.017], "volume_per_cation_site_A3": 33.47, "by_element": {"Y": {"coordination": 6.5, "bond_A": 2.247, "bader_charge_e": 2.26}, "Zr": {"coordination": 6.0, "bond_A": 2.125, "bader_charge_e": 2.67}, "O": {"coordination": 3.0, "bond_A": 2.115, "bader_charge_e": -1.34}, "F": {"coordination": 2.3, "bond_A": 2.199, "bader_charge_e": -0.83}}, "mean_anion_shifts_from_fluorite_A": {"tetragonal_along_a": 0.372, "polar_along_c": 0.627, "antipolar_along_c": 0.627}}, "gap_eV": {"r²SCAN+rVV10": 4.53, "HSE06": 5.57}}}}, "easiest_uniform_route": {"r²SCAN+rVV10": "by the tetragonal structure", "r²SCAN": "by the tetragonal structure", "PBEsol": "by the tetragonal structure", "LDA": "by the tetragonal structure", "HSE06": "by the tetragonal structure"}, "lowest_free_path_found": {"search": "PET-MAD relaxed 14 paths, towards 3 reversed states. The one that was kept, by its r²SCAN+rVV10 top, began as the route by the tetragonal structure, taken as a moving front. It has 2 high summits in PET-MAD, of which r²SCAN+rVV10 refined 1.", "barrier_meV_per_formula_unit": {"r²SCAN+rVV10": 40.9, "r²SCAN": 40.2, "PBEsol": 39.5, "LDA": 35.9, "HSE06": 39.9}, "note": "Its rows of oxygen are in step at its top, as at a saddle of uniform reversal, though a single atom can lead the motion there. That top is lower than the bands above found.", "r²SCAN+rVV10": {"barrier_eV_per_cell": 1.31, "rows_of_oxygen_at_the_top": {"under a fifth of the way": 0, "on their way": 8, "over four fifths of the way": 0}}, "top": {"r²SCAN+rVV10": {"a_b_c_A": [5.254, 5.106, 5.118], "volume_per_cation_site_A3": 34.32, "by_element": {"Y": {"coordination": 7.2, "bond_A": 2.274, "bader_charge_e": 2.27}, "Zr": {"coordination": 6.4, "bond_A": 2.139, "bader_charge_e": 2.69}, "O": {"coordination": 3.2, "bond_A": 2.144, "bader_charge_e": -1.35}, "F": {"coordination": 2.9, "bond_A": 2.219, "bader_charge_e": -0.82}}, "mean_anion_shifts_from_fluorite_A": {"tetragonal_along_a": 0.3, "polar_along_c": -0.122, "antipolar_along_c": -0.098}}, "gap_eV": {"r²SCAN+rVV10": 4.62, "HSE06": 5.77}}}, "changes": {"from": "ZrO2, stress-free", "the barrier to uniform reversal by the tetragonal structure, in meV per formula unit": {"r²SCAN+rVV10": 1.0, "r²SCAN": 1.3, "PBEsol": 0.4, "LDA": -0.1, "HSE06": 0.9, "methods_agree_on_the_sign": "too close to tell"}, "the barrier to uniform reversal with the layers changing roles, in meV per formula unit": "Not compared, as the two cases' bands pass by different structures halfway.", "the barrier to uniform reversal across the cation planes, in meV per formula unit": {"r²SCAN+rVV10": -3.1, "r²SCAN": -4.5, "PBEsol": -3.2, "LDA": -0.9, "HSE06": -5.8, "methods_agree_on_the_sign": "too close to tell"}, "the barrier on the lowest free path found, in meV per formula unit": {"r²SCAN+rVV10": -1.3, "r²SCAN": -0.6, "PBEsol": -2.1, "LDA": -2.4, "HSE06": -1.0, "methods_agree_on_the_sign": "too close to tell"}, "the polarisation that reverses by the tetragonal structure, in μC/cm²": {"r²SCAN+rVV10": -4.0, "r²SCAN": -3.9, "PBEsol": -4.1, "LDA": -4.2, "methods_agree_on_the_sign": "yes"}, "the polarisation that reverses across the cation planes, in μC/cm²": {"r²SCAN+rVV10": -1.9, "r²SCAN": -1.9, "PBEsol": -1.7, "LDA": -1.7, "methods_agree_on_the_sign": "yes"}}, "r²SCAN+rVV10_structure_at_the_top_by_the_tetragonal_structure": {"cell_A": [[10.512, 0.0, 0.0], [0.0, 10.212, 0.0], [0.0, 0.0, 10.234]], "fractional_positions": {"Y": "0.9938 0.0085 0.0316; 0.2491 0.5066 0.2804", "Zr": "0.9938 0.0026 0.5288; 0.0072 0.2443 0.2790; 0.0067 0.2512 0.7765; 0.9918 0.5060 0.0303; 0.9954 0.4952 0.5195; 0.0064 0.7493 0.2751; 0.0168 0.7336 0.7694; 0.2528 0.9993 0.2751; 0.2570 0.0014 0.7747; 0.2367 0.2364 0.0176; 0.2434 0.2479 0.5264; 0.2619 0.5037 0.7804; 0.2423 0.7479 0.0290; 0.2449 0.7477 0.5267; 0.4921 0.0057 0.0281; 0.4912 0.0030 0.5257; 0.5061 0.2417 0.2814; 0.5063 0.2520 0.7736; 0.4995 0.5100 0.0220; 0.4927 0.5036 0.5252; 0.5060 0.7444 0.2787; 0.5105 0.7510 0.7746; 0.7570 0.0038 0.2783; 0.7511 0.0109 0.7700; 0.7375 0.2456 0.0288; 0.7454 0.2509 0.5245; 0.7546 0.5029 0.2772; 0.7615 0.5071 0.7767; 0.7394 0.7462 0.0317; 0.7484 0.7489 0.5244", "O": "0.1438 0.1227 0.1515; 0.1021 0.1121 0.3959; 0.1481 0.1154 0.6448; 0.1100 0.1237 0.8937; 0.0862 0.3636 0.1334; 0.1460 0.3605 0.3946; 0.0893 0.3634 0.6353; 0.1653 0.3628 0.8817; 0.1361 0.6221 0.1408; 0.1007 0.6225 0.4019; 0.1514 0.6185 0.6505; 0.1088 0.6125 0.8956; 0.0994 0.8647 0.1443; 0.1626 0.8629 0.3865; 0.0900 0.8620 0.6333; 0.1615 0.8608 0.8817; 0.3915 0.1406 0.1465; 0.3517 0.1309 0.3991; 0.3979 0.1307 0.6500; 0.3536 0.1310 0.8975; 0.4080 0.3823 0.3827; 0.3403 0.3849 0.6339; 0.4147 0.3907 0.8817; 0.3957 0.6319 0.1487; 0.3613 0.6392 0.4075; 0.4019 0.6286 0.6554; 0.3576 0.6345 0.9022; 0.3393 0.8936 0.1255; 0.4124 0.8918 0.3759; 0.3415 0.8857 0.6306; 0.4169 0.8916 0.8767; 0.6401 0.1123 0.1487; 0.6049 0.1129 0.3985; 0.6458 0.1235 0.6467; 0.6005 0.1221 0.8973; 0.5763 0.3586 0.1299; 0.6589 0.3578 0.3783; 0.5904 0.3659 0.6306; 0.6642 0.3678 0.8816; 0.6428 0.6143 0.1481; 0.6051 0.6124 0.3965; 0.6521 0.6224 0.6481; 0.6084 0.6219 0.8981; 0.5846 0.8575 0.1280; 0.6616 0.8577 0.3790; 0.5913 0.8683 0.6326; 0.6719 0.8662 0.8818; 0.8832 0.1436 0.1577; 0.8535 0.1278 0.4054; 0.8979 0.1329 0.6515; 0.8492 0.1354 0.8979; 0.8296 0.3976 0.1203; 0.9028 0.3838 0.3785; 0.8394 0.3888 0.6293; 0.9170 0.3975 0.8746; 0.8912 0.6349 0.1510; 0.8525 0.6284 0.3996; 0.9029 0.6295 0.6455; 0.8588 0.6442 0.8970; 0.8372 0.8864 0.1315; 0.9100 0.8855 0.3832; 0.8380 0.8906 0.6301", "F": "0.3334 0.3908 0.1165; 0.9177 0.8923 0.8637"}}, "run_times": ["tighter r²SCAN+rVV10 relaxations of the phases in our DFT code, 12 runs (96 atoms): 49 to 227 s each on 8 vCPUs (AMD EPYC, Intel Xeon).", "one route's r²SCAN+rVV10 relaxations and elastic bands in our DFT code, with starts and steps from PET-MAD, 3 runs (96 atoms): 701 to 2,173 s each on 4 vCPUs (AMD EPYC).", "one route's r²SCAN+rVV10 relaxations and elastic bands in our DFT code, with starts and steps from PET-MAD (96 atoms): 2,293 s on 8 vCPUs (Intel Xeon).", "a search for paths with PET-MAD, and its r²SCAN+rVV10 saddles in our DFT code, 2 runs (96 atoms): 1,216 to 1,602 s each on 16 vCPUs (Intel Xeon).", "r²SCAN+rVV10 single points in our DFT code, with a search for lower electronic states and Bader charges (96 atoms): 1,504 s on 16 vCPUs (AMD EPYC).", "the phases, bands and saddle relaxed again in r²SCAN, in our DFT code, with steps from PET-MAD (96 atoms): 2,453 s on 8 vCPUs (Intel Xeon).", "tighter r²SCAN relaxations of the phases in our DFT code (96 atoms): 261 s on 8 vCPUs (Intel Xeon).", "r²SCAN single points in our DFT code, with a search for lower electronic states (96 atoms): 770 s on 8 vCPUs (Intel Xeon).", "the phases, bands and saddle relaxed again in PBEsol, in our DFT code, with steps from PET-MAD (96 atoms): 3,754 s on 8 vCPUs (Intel Xeon).", "tighter PBEsol relaxations of the phases in our DFT code (96 atoms): 108 s on 8 vCPUs (AMD EPYC).", "PBEsol single points in our DFT code, with a search for lower electronic states (96 atoms): 196 s on 8 vCPUs (Intel Xeon).", "the phases, bands and saddle relaxed again in LDA, in our DFT code, with steps from PET-MAD (96 atoms): 2,009 s on 8 vCPUs (Intel Xeon).", "tighter LDA relaxations of the phases in our DFT code (96 atoms): 105 s on 8 vCPUs (AMD EPYC).", "LDA single points in our DFT code, with a search for lower electronic states (96 atoms): 182 s on 8 vCPUs (Intel Xeon).", "HSE06 single points in our DFT code, with a search for lower electronic states (96 atoms): 1,893 s on 16 vCPUs (Intel Xeon).", "r²SCAN+rVV10 single points in our DFT code, with a search for lower electronic states and Berry phases (96 atoms): 2,136 s on 16 vCPUs (Intel Xeon).", "r²SCAN single points in our DFT code, with a search for lower electronic states and Berry phases (96 atoms): 1,451 s on 8 vCPUs (AMD EPYC).", "PBEsol single points in our DFT code, with a search for lower electronic states and Berry phases (96 atoms): 838 s on 8 vCPUs (Intel Xeon).", "LDA single points in our DFT code, with a search for lower electronic states and Berry phases (96 atoms): 775 s on 8 vCPUs (Intel Xeon).", "r²SCAN+rVV10 single points in our DFT code, with a search for lower electronic states, 2 runs (96 atoms): 124 to 180 s each on 16 vCPUs (AMD EPYC 9755, Intel Xeon)."]}